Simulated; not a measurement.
{"formula": "Cs2Cu(SO4)2·6H2O", "space_group": "P2_1/c", "property": "band gap", "method": {"name": "HSE06, without phonons or spin–orbit coupling", "program": "dft", "known_error": "In our tests on nine magnetic oxides of copper, HSE06's gap was always wider than the measured one, by 1.4 eV on average."}, "notes": ["Excitations within a partly filled d shell can absorb light far below this gap.", "The remaining notes are on the crystal's structure and ground state.", "r²SCAN can choose the wrong magnetic order, or give one to a crystal that really has none."], "caution": "The crystal's structure or ground state is in some doubt; see the notes after the results.", "values": {"band_gap_eV": 4.58, "gap_type": "direct", "valence_top_at": "Γ", "conduction_bottom_at": "Γ", "least_direct_gap_eV": 4.58, "sizes_of_the_largest_moments_within_atomic_spheres_μB": {"Cu": 0.81}}, "structure": {"cell": {"a": 6.277, "b": 12.739, "c": 9.449, "beta": 105.94}, "sites": [["Cs", "4e", 0.3556, 0.145, 0.6136], ["Cu", "2a", 0, 0, 0], ["H", "4e", 0.0153, 0.6854, 0.6787], ["H", "4e", 0.0772, 0.599, 0.7985], ["H", "4e", 0.0815, 0.1272, 0.2159], ["H", "4e", 0.3139, 0.0959, 0.1874], ["H", "4e", 0.3002, 0.637, 0.5345], ["H", "4e", 0.3236, 0.5628, 0.4067], ["S", "4e", 0.2609, 0.6456, 0.1237], ["O", "4e", 0.0095, 0.1115, 0.803], ["O", "4e", 0.0529, 0.676, 0.1599], ["O", "4e", 0.1564, 0.1112, 0.1396], ["O", "4e", 0.2108, 0.5804, 0.9897], ["O", "4e", 0.2851, 0.5633, 0.5012], ["O", "4e", 0.3833, 0.7412, 0.1033], ["O", "4e", 0.4024, 0.5835, 0.2487]], "relaxed_in": "r²SCAN", "starting_structure": "a measured one from the Crystallography Open Database"}, "ground_state": {"method": "r²SCAN", "program": "dft", "energy_above_hull_meV_per_atom": 0, "band_gap_eV": 1.53, "magnetic_order": "ferromagnetic", "kind_of_order_is_decided_in_this_method": false}, "notes_on_the_results": {"notes": ["Both edges belong to the minority spin.", "The remaining notes are on the crystal's structure and ground state.", "Learned potentials relaxed some other structures of this formula and put them higher, and DFT didn't calculate them, so one may still be lower.", "The magnetic order is undecided, since the lowest states are too close to rank with confidence."]}, "run_times": {"this_property": ["HSE06 single point with band energies (62 atoms, 12 k-points, bands at 6 k-points, spin-polarised): 76 s on 32 vCPUs (AMD EPYC)."]}}